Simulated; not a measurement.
{"formula": "Ni3Au2Ga2", "space_group": "R-3m", "property": "optical response and colour of a metal", "method": {"name": "r²SCAN", "program": "dft", "known_error": "In our tests on 21 metals, its reflectance near 633 nm missed the measured one by 4 percentage points in the median, but by 19 to 28 in copper, TiN and AuAl₂, and in an earlier test by 38 in VN."}, "notes": ["The spectrum is that of independent particles, without local fields or spin–orbit coupling. The free electrons' damping isn't calculated, but taken as 0.1 eV. The transitions between bands are smeared by 0.1 eV, and their lifetimes, which would smooth peaks and dips, are left out.", "A reflectance is a flat surface's at normal incidence, and the colour is that of its mirror reflection in daylight. They and ε are means over polarisations. The film is free-standing and has that mean ε, and the sunlight is AM1.5G. The sphere is far smaller than the wavelength, and a value for a range is a mean over photon energy. The dip is the lowest clear local minimum from 390 to 750 nm, and its place is only rough.", "r²SCAN puts the filled d bands of Au too high, so any transitions from them begin too low, in a true metal by some tenths of an eV.", "The lowest plasmon is taken as the first energy at which ε₁ rises through zero with an ε₂ under 2, or under 5 if that zero is sharp. The strongest peak of energy loss can lie far higher. Over 8 eV ε₁ often grazes zero, so the plasmon can be many eV wide, and another zero could have counted. Its energy hasn't been tested against measurement."], "values": {"unscreened_plasma_energy_of_free_electrons_eV": 5.81, "least_unscreened_plasma_energy_over_polarisations_eV": 5.51, "polarisation_of_plasmon_and_onset": "none, as they are those of the mean ε", "lowest_plasmon_eV": 13.2, "interband_onset_eV": null, "reflectance_percent": {"450 nm": 40, "550 nm": 54, "633 nm": 60, "650 nm": 61}, "permittivity_at_633_nm": {"ε1": -7.1, "ε2": 13}, "dip_in_reflectance": {"wavelength_nm": 460, "reflectance_percent": 39}, "interband_ε2": {"0.5 eV": 51, "0.75 eV": 38, "1 eV": 26, "1.25 eV": 24, "1.5 eV": 17, "2 eV": 13, "3 eV": 12, "5 eV": 7.2}, "plasmonic_quality_−ε1/ε2_at_633_nm": 0.53, "colour_CIELAB": {"L*": 78, "a*": 2, "b*": 13, "C*": 14}, "sunlight_absorbed_by_an_opaque_piece_percent": 36, "daylight_through_a_10_nm_film_percent": 37, "width_of_hyperbolic_range_eV": 0.0, "absorption_of_a_small_sphere_in_water_um2_per_um3": {"400 to 700 nm": 22, "700 to 1350 nm": 5.4}, "mean_interband_ε2_from_800_to_2500_nm": 29}, "structure": {"cell": {"a": 4.081, "c": 20.245}, "sites": [["Ni", "3a", 0, 0, 0], ["Ni", "6c", 0, 0, 0.2665], ["Au", "6c", 0, 0, 0.1294], ["Ga", "6c", 0, 0, 0.3872]], "relaxed_in": "r²SCAN", "starting_structure": "a calculated one from the Alexandria database"}, "ground_state": {"method": "r²SCAN", "program": "dft", "energy_above_hull_meV_per_atom": 81, "magnetic_order": "none"}, "notes_on_the_results": {"notes": ["The free electrons' plasma energy is 5.81 eV (6.0 across c and 5.5 along c). The mean ε₁ first rises through zero at 2.59 eV, but with an ε₂ of 9.0 that is too damped to count as a plasmon. The lowest zero that is sharp, or has little loss, is the plasmon at 13.20 eV.", "Up to 8 eV, the mean ε₂ of the transitions between bands has a local peak of 12 at 3.0 eV. It is already over 1 at 0.3 eV, the lowest energy that is looked at, so no onset is given. A clear window, in which it stays under 1 just above the plasmon, is looked for only where the plasmon lies under 5 eV.", "At 633 nm, depending on the polarisation, it reflects 62% across c and 57% along c, a contrast of 4 points by the unrounded values.", "Between 0.5 and 5 eV, a small sphere of it in water absorbs with its most prominent peak at 2.48 eV, where its cross-section for each volume is 28 μm² per μm³ and ε is −1.5 + 8.3i. By 5 eV that cross-section has risen further, to 62. The sphere's plasmon needs ε₁ near −3.5 and a small ε₂.", "From 3.47 eV to 4.17 eV, ε₁ is negative for one polarisation and positive for another, and that is the widest of several such stretches. But to count as hyperbolic it has to be larger in size than ε₂ in both, and no such range is 0.05 eV wide. Within that stretch it comes nearest at 3.60 eV, where ε is −1.2 + 9.2i across c and 0.98 + 7.2i along c."]}, "run_times": {"this_property": ["r²SCAN single point with independent-particle optics (7 atoms, 784 k-points, 107 bands, k·p interpolation between the k-points): 73 s on 4 vCPUs (AMD EPYC)."]}}